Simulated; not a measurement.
{"formula": "Sr2BiAlO6", "space_group": "P2_1/c", "property": "band gap", "method": {"name": "HSE06, without phonons or spin–orbit coupling, but for the values that name the coupling", "program": "dft", "known_error": "In our tests on 150 semiconductors to which it gave 1 to 4 eV, HSE06 missed the measured gap by 0.3 eV on average, and was up to about 1 eV too narrow in ionic ones."}, "notes": ["The change that spin–orbit coupling makes to the gap is from HSE06 made self-consistent with it.", "Coordinates of k are in the reciprocal axes of the conventional cell."], "values": {"band_gap_eV": 2.39, "gap_type": "direct", "valence_top_at": "Γ", "conduction_bottom_at": "Γ", "least_direct_gap_eV": 2.39, "band_gap_with_spin_orbit_eV": 2.42, "least_direct_gap_with_spin_orbit_eV": 2.42}, "structure": {"cell": {"a": 5.636, "b": 5.608, "c": 9.721, "beta": 125.3}, "sites": [["Sr", "4e", 0.2544, 0.0162, 0.751], ["Bi", "2a", 0, 0, 0], ["Al", "2d", 0.5, 0, 0.5], ["O", "4e", 0.2053, 0.0057, 0.2605], ["O", "4e", 0.2669, 0.7176, 0.0288], ["O", "4e", 0.3122, 0.2373, 0.029]], "relaxed_in": "r²SCAN", "starting_structure": "a calculated one from the Alexandria database"}, "ground_state": {"method": "r²SCAN", "program": "dft", "energy_above_hull_meV_per_atom": 21, "band_gap_eV": 1.52, "band_gap_with_spin_orbit_eV": 1.55, "magnetic_order": "none"}, "notes_on_the_results": {"notes": ["The valence bands are as high at the zone-boundary point k = (0.5, 0.5, −0.5), to within 0.01 eV."]}, "run_times": {"this_property": ["HSE06 single point with band energies, 2 runs (20 atoms, bands at 1 k-point): 11 s (32 k-points) and 11 s (18 k-points) on 16 vCPUs (AMD EPYC).", "HSE06+SOC single point with band energies (20 atoms, 18 k-points, bands at 1 k-point): 1.9 min on 16 vCPUs (AMD EPYC).", "Together these used 37 vCPU-minutes."]}}